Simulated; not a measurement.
{"formula": "Ag2W2O7", "space_group": "P-1", "property": "electronic permittivity and Born charges", "method": {"name": "HSE06 perturbation theory, with the ions held, on the structure from r²SCAN", "program": "dft", "known_error": "In our tests of HSE06 on 19 crystals without moments, the electronic permittivity was typically 2% from the measured one, and at worst 35% too low."}, "notes": ["The indices and the reflectance, at normal incidence, hold well below the gap and above the vibrations, and the polarisability is by Clausius and Mossotti's relation. A single permittivity is a mean over directions, and the single index and the reflectance follow from the mean electronic permittivity. The principal indices are listed lowest first, and the birefringence is their spread.", "Tensors have x along a and y in the plane of a and b, and a Born tensor is that of the atom at its site's listed position, with a row for each direction of the field. An element's sites are numbered in the structure's order.", "The structure's stability wasn't tested in HSE06.", "The values leave out spin–orbit coupling.", "The remaining notes are on the crystal's structure and ground state.", "r²SCAN puts Cu's and Ag's filled d levels too high, so such a compound's gap is typically 0.8 to 1.5 eV too narrow, and can close."], "caution": "The crystal's structure or ground state is in some doubt; see the notes after the results.", "structure": {"cell": {"a": 6.014, "b": 7.084, "c": 7.605, "alpha": 72.55, "beta": 85.53, "gamma": 76.52}, "sites": [["Ag", "2i", 0.2212, 0.2132, 0.2452], ["Ag", "2i", 0.2237, 0.835, 0.539], ["W", "2i", 0.2321, 0.2465, 0.7239], ["W", "2i", 0.2254, 0.7906, 0.046], ["O", "2i", 0.0733, 0.7865, 0.2954], ["O", "2i", 0.1075, 0.1426, 1.0018], ["O", "2i", 0.1654, 0.5052, 0.6983], ["O", "2i", 0.2771, 0.5361, 0.0686], ["O", "2i", 0.2987, 0.9016, 0.8046], ["O", "2i", 0.3424, 0.2271, 0.5051], ["O", "2i", 0.482, 0.816, 0.1536]], "relaxed_in": "r²SCAN", "starting_structure": "a measured one from the Crystallography Open Database"}, "values": {"electronic_permittivity": 4.44, "refractive_index": 2.11, "principal_refractive_indices": [2.039, 2.12, 2.159], "birefringence": 0.12, "reflectance_below_the_gap": 0.127, "electronic_polarisability_Å3_per_formula_unit": 19.2, "electronic_permittivity_tensor": [[4.53, 0.13, 0.08], [0.13, 4.2, 0.03], [0.08, 0.03, 4.58]], "born_charges_e": [{"site": "Ag1", "mean": 1.42, "tensor": [[1.2, 0.12, 0.14], [0.08, 1.54, 0.17], [0.17, 0.21, 1.53]]}, {"site": "Ag2", "mean": 1.47, "tensor": [[1.31, 0.18, 0.22], [0.32, 1.47, 0.05], [0.08, 0.33, 1.63]]}, {"site": "W1", "mean": 6.12, "tensor": [[7.6, -0.02, 0.37], [0.3, 5.26, 0.48], [0.02, -0.59, 5.49]]}, {"site": "W2", "mean": 5.97, "tensor": [[7.13, 0.1, -0.11], [-0.02, 4.69, -0.39], [0.38, -0.59, 6.08]]}, {"site": "O1", "mean": -2.3, "tensor": [[-3.62, -0.18, 0.68], [-0.42, -1.02, -0.4], [0.45, -0.32, -2.25]]}, {"site": "O2", "mean": -2.32, "tensor": [[-2.99, 0.41, 0.34], [0.28, -1.67, -0.01], [-0.06, 0.26, -2.31]]}, {"site": "O3", "mean": -1.73, "tensor": [[-0.96, 0.03, -0.08], [-0.12, -3.41, 0.37], [-0.03, 0.66, -0.81]]}, {"site": "O4", "mean": -1.53, "tensor": [[-0.8, -0.24, 0.12], [-0.18, -2.99, 0.38], [0.08, 0.61, -0.81]]}, {"site": "O5", "mean": -2.27, "tensor": [[-1.46, -0.23, 0.52], [-0.14, -1.78, 0.64], [0.5, 0.6, -3.58]]}, {"site": "O6", "mean": -1.94, "tensor": [[-1.56, 0.22, 0.3], [0.23, -1.25, -1.07], [0.51, -1.03, -3.0]]}, {"site": "O7", "mean": -2.89, "tensor": [[-5.84, -0.4, -2.51], [-0.33, -0.86, -0.23], [-2.11, -0.15, -1.97]]}]}, "ground_state": {"method": "r²SCAN", "program": "dft", "energy_above_hull_meV_per_atom": 0, "magnetic_order": "none"}, "notes_on_the_results": {"notes": ["The remaining notes are on the crystal's structure and ground state.", "The crystal's relaxation moved far from the starting structure."]}, "run_times": {"this_property": ["HSE06 single point (22 atoms, 18 k-points): 26 s on 16 vCPUs (AMD EPYC).", "HSE06 DFPT permittivity and Born charges with their ground state (22 atoms, 18 k-points): 15 min on 16 vCPUs (AMD EPYC).", "Together these used 4.2 vCPU-hours."]}}